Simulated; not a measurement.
{"material": "amorphous Si₁₈Se₃₉S₂₈Te₁₅", "nominal_atomic_percent": {"S": 28.0, "Se": 39.0, "Si": 18.0, "Te": 15.0}, "how_its_cells_were_made": "A learned potential (a NEP) cooled 6 melts of about 100 atoms (starting temperature 1200 K) at 0.7 K/ps, under 0.3 GPa, and another, PET-MAD, annealed them. VASP, in r²SCAN+rVV10 without spin, then relaxed each glass's atoms and volume at 0 K. The melts were cooled under a load, which was chosen to bring six trial glasses near their measured densities. So fast a quench leaves more disorder than a real glass has, and the composition may really crystallise or unmix.", "cells": 6, "density": {"method": "The volume that VASP's r²SCAN+rVV10 gave after the learned potential's quench.", "known_error": "It was about 4% under the measured density in 32 chalcogenide glasses and films.", "g_per_cm3": 3.53}, "thermal_conductivity": {"method": "Calculated by the harmonic theory of Allen and Feldman, in r²SCAN+rVV10 without spin, by our plane-wave PAW DFT code. That relaxed each cell's atoms again at its volume, to 0.003 eV/Å, and found its force constants by perturbation theory, at 300 eV and Γ. They were interpolated to 4×4×4 wavevectors, with the long-ranged forces of the Born charges. Those forces are left out in cells 1, 4, 5 and 6, and the levels there are smeared by 0.05 eV. A mode's diffusivity sums its couplings to the others by the heat flux, and we gave that sum's delta function a Gaussian's standard deviation of 0.49 to 0.51 meV, which is four spacings of the lower half of the modes. The modes have Bose–Einstein statistics, and the structure is frozen at every temperature. Anharmonicity, the long free paths of sound waves, any electrons' heat and a film's interfaces are left out.", "known_error": "It usually reads low, and it failed its check on changes. For about 35 chalcogenide glasses and films at room temperature, it gave a median of about 0.75 of the measured value, and 0.6 to 1.15 for eight in ten. Most bulk selenides read about 0.7, as did Ge₂Sb₂Te₅, the best-measured film, while one laboratory's films and two Te-rich glasses mostly read high. It followed the changes among bulk Ge–Ga–Se glasses, but among like tellurides it did worse than assuming none. Other temperatures are unchecked, and many such glasses soften or crystallise below 600 K.", "numerical_tests": "In tests on about ten chalcogenide cells, another k-point moved the value at 300 K by up to 4%, and the recommended 500 eV by about 1% at most. Leaving out the Born charges' forces lowered it by 2 to 6%. VASP's force constants, with our own sum, gave 7% more in one cell. Twice the atoms moved GeSe₂'s by −1 ± 3%.", "cautions": ["Some of these results are doubtful; see the notes after them."], "at_300_k_w_per_m_k": 0.135, "its_standard_error_over_the_cells": 0.004, "by_cell_at_300_k_w_per_m_k": {"1": 0.13, "2": 0.141, "3": 0.125, "4": 0.125, "5": 0.152, "6": 0.139}, "thermal_diffusivity_at_300_k_mm2_per_s": 0.11, "by_temperature_w_per_m_k": {"100 K": 0.121, "150 K": 0.128, "200 K": 0.132, "250 K": 0.134, "300 K": 0.135, "400 K": 0.137, "500 K": 0.138, "600 K": 0.138}, "notes_on_the_results": {"cautions": ["In cells 1 and 5, some interpolated modes away from Γ are imaginary, and are left out.", "Cell 6: Its response to a field was very uneven, or off by over 10% by the program's estimate, so it was run again without the field."]}}, "minimum_thermal_conductivity": {"method": "Cahill and Pohl's formula, for comparison, with the speeds of sound from Voigt's averages of VASP's r²SCAN+rVV10 elastic constants. For those a learned potential proposed how the ions follow a strain.", "known_error": "It reads high. For about 35 chalcogenides, the value at 300 K was a median 1.3 times the measured one, and 1.1 to 2.1 for eight in ten. Such cells' Young's moduli average about 14% under the measured ones, so the speeds are probably a little low.", "longitudinal_and_transverse_speeds_km_per_s": [2.28, 1.2], "at_300_k_w_per_m_k": 0.27, "at_high_temperature_w_per_m_k": 0.27}, "thermodynamics": {"method": "Our harmonic sums over the same r²SCAN+rVV10 modes of our DFT code, at constant volume.", "known_error": "They weren't checked against measurements. They leave out anharmonicity, expansion, the glass transition and the configurational entropy.", "heat_capacity_j_per_g_k": {"100 K": 0.231, "150 K": 0.282, "200 K": 0.314, "250 K": 0.335, "300 K": 0.349, "400 K": 0.365, "500 K": 0.373, "600 K": 0.378}, "vibrational_entropy_at_300_k_j_per_k_and_mole_of_atoms": 36.8, "zero_point_energy_mev_per_atom": 37.5}, "vibrations": {"method": "Our sums over the same harmonic r²SCAN+rVV10 modes and Allen–Feldman diffusivities of our DFT code, with the cells pooled. A participation ratio is 1 where all atoms share a mode's energy equally.", "known_error": "They weren't checked against measurements. In four cells of various glasses, VASP's wavenumbers agreed within about 5 cm⁻¹ (root mean square). So small a cell describes the lowest band poorly, and overstates a localised mode's participation ratio.", "columns": ["per cent of the modes", "their mean diffusivity in mm²/s", "per cent of the conductivity at 300 K", "their mean participation ratio at Γ", "per cent of the infrared intensity at Γ, by the Born charges of cells 2 and 3"], "by_wavenumber_per_cm": {"0 to 50": [16.1, 0.297, 48.4, 0.35, 0.6], "50 to 100": [19.6, 0.156, 30.8, 0.34, 1.6], "100 to 150": [13.5, 0.082, 11.0, 0.29, 1.7], "150 to 200": [11.8, 0.038, 4.3, 0.17, 3.2], "200 to 250": [9.4, 0.021, 1.8, 0.11, 3.1], "250 to 300": [5.0, 0.006, 0.3, 0.07, 2.5], "300 to 350": [3.7, 0.008, 0.2, 0.07, 2.2], "350 to 400": [4.6, 0.006, 0.2, 0.05, 8.8], "400 to 450": [4.2, 0.016, 0.5, 0.07, 14.1], "450 to 500": [4.5, 0.047, 1.4, 0.09, 38.4], "500 to 550": [3.7, 0.033, 0.8, 0.09, 13.9], "550 to 600": [3.4, 0.019, 0.4, 0.08, 9.7], "600 to 650": [0.6, 0.002, 0.0, 0.04, 0.1]}}, "run_times": ["r²SCAN+rVV10 relaxation, perturbation theory and Allen–Feldman sums in our DFT code, 4 runs (100 atoms): 597 to 1,007 s each on 16 vCPUs (AMD EPYC, Intel Xeon).", "r²SCAN+rVV10 relaxation, perturbation theory with a field and Allen–Feldman sums in our DFT code, 3 runs (100 atoms): 791 to 906 s each on 16 vCPUs (AMD EPYC)."]}